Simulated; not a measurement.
{"title": "Selective deposition: a molecule's loss from a full layer of Hthd [2,2,6,6-tetramethyl-3,5-heptanedione (enol)] on amorphous SiO₂ with 4.1 OH per nm², by H₂ [hydrogen]", "notation": "A star marks what is bound to the surface. Where an atom or a bond is called the face's, it may be the layer's.", "scope": "Only a few sorts of loss were searched, and “the by-product” is whatever leaves the layer. No other isomer of what leaves was searched.", "series": [{"series": "Selective deposition: a molecule's loss from a layer of Hthd [2,2,6,6-tetramethyl-3,5-heptanedione (enol)] on each surface, by H₂ [hydrogen]", "what_changes": "the surface"}, {"series": "Selective deposition: a molecule's loss from a layer of each inhibitor on amorphous SiO₂ with 4.1 OH per nm², by H₂ [hydrogen]", "what_changes": "the inhibitor"}, {"series": "Selective deposition: a molecule's loss from a layer of Hthd [2,2,6,6-tetramethyl-3,5-heptanedione (enol)] on amorphous SiO₂ with 4.1 OH per nm², by each co-reactant", "what_changes": "the co-reactant"}], "method": {"slab": "The slab was cut from a glass that the learned potential PET-MAD-S 1.6 quenched from the melt, and that r²SCAN+rVV10 relaxed to zero stress. Its lower part is held, and the cut bonds there are capped with H or OH. That potential chose which silanols to condense, and annealed the top, and r²SCAN+rVV10 then chose among several forms. It carries a layer of C₁₁H₁₉O₂ from Hthd, held by O–Si bonds, in place of some of the face's OH (Hthd + OH* → C₁₁H₁₉O₂* + H₂O), with 2 in the cell, or 1.4 per nm². Learned potentials proposed that packing, and it's full by our own criterion. For each sort of loss up to three molecules were tried, from the half that the potential finds better held (or the nearest pairs, for a disulfide), and the easiest is given. A weaker one may go sooner, and the last ones later. For this record DFT relaxed all but the 34 held atoms of the slab's 161 (Si₂₉C₂₂H₄₈O₆₂), in a periodic cell of 12.05 by 12.04 Å at 91° (1.45 nm²) that is 30 Å high.", "dft": "Plane-wave PAW DFT, with a cutoff of 540 eV (around which the plane waves fade out), the Γ point alone, Gaussian smearing of 0.01 eV and a dipole correction. Each gas is one molecule in a box, at the same cutoff. Structures were converged on r²SCAN+rVV10's own forces, to 0.03 eV/Å unless a doubt says otherwise, by our optimiser, in which a learned potential only chooses the next point. Each energy is then a single point with a search for lower electronic states, magnetic ones included. The values in HSE06-D3(BJ), optB88-vdW, rev-vdW-DF2 and ωB97M-V are such single points on r²SCAN+rVV10's structures, and not those methods' own minima or saddles.", "search_for_poses": "The bound state is the lowest unreacted one that the searches for reactions met, so only places near the reacting sites were tried.", "search_for_reactions": "The sorts of reaction were chosen by rule, from the molecule's groups and the face's sites. Each was searched with the potential PET-MAD (PET-MAD-S 1.6, learned from r²SCAN without spin), with D3(BJ) added, from many docked starts at a few sites of each kind, by climbing from half-made bonds and by driving them. DFT followed the likeliest paths of the likeliest sorts, going by their tops and by how firmly their products are held. A product is its own path's, and a lower one may lie at another site. A saddle has a negative curvature in DFT, and was followed down on both sides. No barrier was searched for between the gas, the bound state and a path's own start. A lower path, or another reaction altogether, may exist.", "warnings": "The optimiser's points go through the program's interface for dynamics, which can warn of a trajectory's energy whenever the search jumps to an unrelated structure. A real change of electronic state at a given structure shows against its single point, and is then listed as a doubt.", "states": "All of these are r²SCAN+rVV10's, unless a key names another method. An atom's number is its place in the cell, and a bonded neighbour is any atom within about 1.3 times the sum of the covalent radii, which at a saddle can be a mere contact. Energies count from the surface before the step, with any arriving gas far away. An imaginary wavenumber is from DFT's curvature along a direction that the optimiser's model gave, so its size is a lower limit. A slab's gap and edges are those of the whole thin slab at its k-points, surface states and underside included, so they aren't the material's own. Where a molecule has no bound empty level, its LUMO is a state of its box. The dipole is the whole cell's, and is positive where its positive end is on top. Lists of vibrations hold the other atoms still, and so can give a smaller imaginary one. Positions are those of the molecule and the atoms that hold it, with the vacuum along +z."}, "known_errors": ["This method's transition states missed our check against measurements: r²SCAN+rVV10 put 18 of 19, mostly of small molecules on silicon and metals, lower against the gas than experiments do, and was off by 0.38 eV on average (76% of their mean size, or 3.7 decades in a rate at 250 °C), and rev-vdW-DF2 by 0.30 eV (59%). A second check judged r²SCAN+rVV10's mean errors by pass marks that we fixed beforehand. Its measurements are mostly of small molecules, and its desorptions mostly of weakly bound ones, near 200 K. The 55 free-energy barriers to desorption from metals were 22% off, mostly too high, which passes, but is no better than guessing one value for all (rev-vdW-DF2 was 30% off, mostly too low, and misses). Without Au and Ag r²SCAN+rVV10's error is 32%, which would miss. The 31 on bare oxides and graphite were 18% off, which passes (rev-vdW-DF2 was 29% off, and misses). The 20 prefactors of desorption were 1.5 decades off, mostly too high, which only just passes, but is no better than guessing one value for all. The 16 free-energy barriers to a first reaction on metals were 26% off, mostly too low, which misses (rev-vdW-DF2 was 26% off, mostly too low, and misses). The 14 free-energy barriers to a layer's decomposition on metals were 51% off, mostly too high, which misses, and is no better than guessing one value for all (rev-vdW-DF2 was 50% off, and misses). The worst was four times too high, in a perfect layer that left its fragments no free site, and 3 more layers gave no value. The 10 chances that a precursor reacts at a collision were 4.2 decades off, too high in 8, which misses, and is no better than guessing one value for all (rev-vdW-DF2 was 4.0 decades off, too high in 8, and misses). About half of those references are our estimates from the dose that saturates a face, whereas the calculation is for its best site. The 12 chances that H₂ or CH₄ reacts at a collision with a metal were 1.6 decades off, too high in 12, which passes (rev-vdW-DF2 was 1.0 decades off, too high in 10, and passes). The 43 full layers' densities were 27% off, which misses. On metals the outcome was right for 42 of 43 molecules that react on heating, and 18 of 27 that leave whole, which misses. Another 5 of its slowest cases hadn't ended. No rate was checked for a precursor of Mo, Ru or Hf, on a native oxide, or for any precursor on a layer.", "Outside the rates, energies are electronic ones, extrapolated to no smearing, with no zero-point, thermal or entropy terms and no spin–orbit coupling. They hold for this slab and coverage, and the slab's size wasn't varied for this case.", "The layer is one small, perfect patch, and its neighbours' rearranging adds noise to every energy. A molecule beside a gap, a step or an earlier loss may go much sooner. One that has made further bonds to the face or to its neighbours, which this layer leaves out, may go much later.", "These are calculated steps on ideal slabs, and no forecast of whether or where a film grows, even where the methods agree. A rule that we built on such steps called 22 of 50 published cases of selective deposition rightly (44%), where always saying “no selectivity” gets 25.", "The SiO₂ slab isn't in its lowest form. The values here count from the slab as it was prepared, unless they say otherwise."], "doubts": ["This is one patch of 1.5 nm² of one glass, whose sites differ from each other and from other patches'. It has strained small rings, and hollows about 5 Å deep.", "Some of these results are doubtful; see the notes after them."], "binding": {"reference": "The binding counts from another form of the surface, 0.29 eV below the prepared one in r²SCAN+rVV10, which was met in this search, so that the surface's own rearrangement isn't taken for binding. “The surface alone” below is that form, whose levels and dipole can differ from the prepared one's.", "value": {"quantity": "adsorption energy, which is negative where it binds. With its sign turned it's the barrier to desorption, if none lies in the way of adsorption", "eV": {"r²SCAN+rVV10": -0.07, "HSE06-D3(BJ)": -0.06, "optB88-vdW": -0.1, "rev-vdW-DF2": -0.06, "ωB97M-V": -0.11}, "agreement": "The slab's 5 methods with dispersion agree on the sign, and span 0.05 eV, about a value near zero."}, "held_by": "no bond or hydrogen bond, going by distances", "shortest_distances_Å": {"its H to the face's H": 2.37}, "states": {"the surface alone": {"bonded_neighbours_Å": {"O94": "H95 0.97, Si74 1.61", "H123": "C108 1.09"}, "bader_charges_e": {"O94": -1.46, "H123": 0.0}, "gap_eV": {"r²SCAN+rVV10": 3.5, "HSE06-D3(BJ)": 4.43}, "band_edges_from_the_vacuum_eV": {"r²SCAN+rVV10": {"highest_filled": -5.9, "lowest_empty": -2.4}, "HSE06-D3(BJ)": {"highest_filled": -6.43, "lowest_empty": -2.0}}, "dipole_e_Å": 0.63}, "the free molecule": {"bonded_neighbours_Å": {"H162": "H163 0.74", "H163": "H162 0.74"}, "bader_charges_e": {"H162": 0.0, "H163": 0.0}, "homo_lumo_gap_eV": {"r²SCAN+rVV10": 10.91, "HSE06-D3(BJ)": 11.49}}, "the bound molecule": {"bonded_neighbours_Å": {"O94": "H95 0.97, Si74 1.61", "H123": "C108 1.09", "H162": "H163 0.74", "H163": "H162 0.74"}, "bader_charges_e": {"O94": -1.46, "H123": 0.0, "H162": 0.03, "H163": -0.03, "sum over the atoms from the gas": 0.0}, "gap_eV": {"r²SCAN+rVV10": 3.49, "HSE06-D3(BJ)": 4.42}, "dipole_e_Å": 0.6}}, "vibrations": {"method": "r²SCAN+rVV10, harmonic, with imaginary wavenumbers written as negative", "moving_atoms": "H2", "zero_point_energy_less_the_reactants_eV": 0.07, "wavenumbers_per_cm": [4382, 335, 279, 259, 210, 154]}, "positions_Å": "Si74 7.34 1.98 14.83; O94 7.23 2.90 16.16; H95 7.97 3.51 16.27; C108 10.38 4.80 19.56; H123 10.63 3.88 19.03; H162 9.32 1.88 17.51; H163 9.92 1.90 17.95"}, "reactions": [{"sort": "the group's replacement by the co-reactant", "equation": "C₁₁H₁₉O₂* + H₂ → Hthd + H*", "reacting_bonds": {"where_the_path's_search_began": "at a Si atom bonded to five O, for the first molecule that was tried", "bonds_to_form": ["H163–O135", "H162–Si71"], "bonds_to_break": ["H162–H163", "O135–Si71", "O138–Si71"]}, "outcome": "Two saddles were found on the path.", "doubts": ["Some of these results are doubtful; see the notes after them."], "reference": "Its energies count from another form of the surface, 0.29 eV below the prepared one in r²SCAN+rVV10.", "values": [{"quantity": "barrier, from the bound molecule to the highest saddle", "eV": {"r²SCAN+rVV10": 1.95, "HSE06-D3(BJ)": 1.93, "optB88-vdW": 1.97, "rev-vdW-DF2": 1.88, "ωB97M-V": 2.16}, "agreement": "The slab's 5 methods with dispersion span 0.28 eV, or 14% of r²SCAN+rVV10's value."}, {"quantity": "energy of the highest saddle, from the reactants apart", "eV": {"r²SCAN+rVV10": 1.88, "HSE06-D3(BJ)": 1.86, "optB88-vdW": 1.87, "rev-vdW-DF2": 1.82, "ωB97M-V": 2.05}, "agreement": "The slab's 5 methods with dispersion agree on the sign, and span 0.23 eV, or 12% of r²SCAN+rVV10's value."}, {"quantity": "reaction energy with all the products on the surface, from the reactants apart", "eV": {"r²SCAN+rVV10": 0.58, "HSE06-D3(BJ)": 0.51, "optB88-vdW": 0.58, "rev-vdW-DF2": 0.52, "ωB97M-V": 0.61}, "agreement": "The slab's 5 methods with dispersion agree on the sign, and span 0.10 eV, or 17% of r²SCAN+rVV10's value."}, {"quantity": "reaction energy with the by-product in the gas, from the reactants apart", "eV": {"r²SCAN+rVV10": 1.49, "HSE06-D3(BJ)": 1.47, "optB88-vdW": 1.79, "rev-vdW-DF2": 1.33, "ωB97M-V": 1.62}, "agreement": "The slab's 5 methods with dispersion agree on the sign, and span 0.46 eV, or 31% of r²SCAN+rVV10's value."}, {"quantity": "desorption energy of the by-product, which includes the surface's relaxation afterwards, with no barrier searched for", "eV": {"r²SCAN+rVV10": 0.91, "HSE06-D3(BJ)": 0.96, "optB88-vdW": 1.21, "rev-vdW-DF2": 0.81, "ωB97M-V": 1.01}, "agreement": "The slab's 5 methods with dispersion agree on the sign, and span 0.40 eV, or 44% of r²SCAN+rVV10's value."}], "states": [{"state": "the path's start", "is": "a minimum", "energy_eV": -0.07, "lengths_Å": {"H163–O135": 2.93, "H162–Si71": 3.3, "H162–H163": 0.74, "O135–Si71": 1.71, "O138–Si71": 1.91}, "bonded_neighbours_Å": {"Si71": "O78 1.64, O66 1.66, O65 1.67, O135 1.71, O138 1.91", "O135": "C134 1.30, Si71 1.71", "O138": "C137 1.27, Si71 1.91", "H162": "H163 0.74", "H163": "H162 0.74"}, "bader_charges_e": {"Si71": 3.37, "O135": -1.39, "O138": -1.32, "H162": 0.03, "H163": -0.03, "sum over the atoms from the gas": 0.0}, "gap_eV": {"r²SCAN+rVV10": 3.49, "HSE06-D3(BJ)": 4.42}, "dipole_e_Å": 0.6}, {"state": "saddle 1", "is": "a saddle", "energy_eV": 0.64, "lengths_Å": {"H163–O135": 2.73, "H162–Si71": 3.2, "H162–H163": 0.74, "O135–Si71": 2.42, "O138–Si71": 1.65}, "angles_deg": {"H162–H163–O135": 128, "Si71–O135–H163": 77, "H163–H162–Si71": 86, "O135–Si71–H162": 69, "O138–Si71–H162": 54}, "imaginary_wavenumber_per_cm": 77, "bonded_neighbours_Å": {"Si71": "O65 1.63, O78 1.64, O66 1.64, O138 1.65", "O135": "C134 1.24", "O138": "C137 1.33, Si71 1.65", "H162": "H163 0.74", "H163": "H162 0.74"}, "bader_charges_e": {"Si71": 3.35, "O135": -1.22, "O138": -1.44, "H162": 0.01, "H163": -0.01}, "gap_eV": {"r²SCAN+rVV10": 3.49, "HSE06-D3(BJ)": 4.59}, "dipole_e_Å": 0.33}, {"state": "intermediate 1", "is": "a minimum", "energy_eV": 0.58, "lengths_Å": {"H163–O135": 3.31, "H162–Si71": 3.51, "H162–H163": 0.74, "O135–Si71": 2.92, "O138–Si71": 1.61}}, {"state": "saddle 2", "is": "a saddle", "energy_eV": 1.88, "lengths_Å": {"H163–O135": 1.19, "H162–Si71": 1.66, "H162–H163": 1.01, "O135–Si71": 2.97, "O138–Si71": 1.73}, "angles_deg": {"H162–H163–O135": 175, "Si71–O135–H163": 33, "H163–H162–Si71": 99, "O135–Si71–H162": 47, "O138–Si71–H162": 82}, "imaginary_wavenumber_per_cm": 602, "bonded_neighbours_Å": {"Si71": "O78 1.63, O65 1.65, O66 1.71, O138 1.73, H162 1.66", "O135": "H163 1.19, C134 1.27", "O138": "C137 1.31, Si71 1.73", "H162": "Si71 1.66", "H163": "O135 1.19"}, "bader_charges_e": {"Si71": 3.31, "O135": -1.16, "O138": -1.4, "H162": -0.56, "H163": 0.47}, "gap_eV": {"r²SCAN+rVV10": 3.48, "HSE06-D3(BJ)": 4.5}, "dipole_e_Å": 0.56}, {"state": "the path's end", "is": "a minimum", "energy_eV": 0.58, "lengths_Å": {"H163–O135": 1.01, "H162–Si71": 1.47, "H162–H163": 2.61, "O135–Si71": 3.45, "O138–Si71": 3.21}, "bonded_neighbours_Å": {"Si71": "H162 1.47, O78 1.61, O65 1.62, O66 1.65", "O135": "H163 1.01, C134 1.31", "O138": "C137 1.26", "H162": "Si71 1.47", "H163": "O135 1.01"}, "bader_charges_e": {"Si71": 3.24, "O135": -1.2, "O138": -1.22, "H162": -0.7, "H163": 0.65}, "gap_eV": {"r²SCAN+rVV10": 3.79, "HSE06-D3(BJ)": 4.68}, "dipole_e_Å": 0.52}, {"state": "the surface after the step", "is": "a minimum", "lengths_Å": {"H162–Si71": 1.46}, "bonded_neighbours_Å": {"Si71": "H162 1.46, O78 1.61, O65 1.62, O66 1.65", "H162": "Si71 1.46"}, "bader_charges_e": {"Si71": 3.24, "H162": -0.7}, "gap_eV": {"r²SCAN+rVV10": 3.84, "HSE06-D3(BJ)": 4.78}, "band_edges_from_the_vacuum_eV": {"r²SCAN+rVV10": {"highest_filled": -6.32, "lowest_empty": -2.48}, "HSE06-D3(BJ)": {"highest_filled": -6.85, "lowest_empty": -2.07}}, "dipole_e_Å": -0.03}, {"state": "the leaving gas", "is": "a molecule of C₁₁H₂₀O₂", "lengths_Å": {"H163–O135": 1.03}, "bonded_neighbours_Å": {"O135": "H163 1.03, C134 1.32", "O138": "C137 1.25", "H163": "O135 1.03"}, "bader_charges_e": {"O135": -1.2, "O138": -1.2, "H163": 0.65}, "homo_lumo_gap_eV": {"r²SCAN+rVV10": 4.04, "HSE06-D3(BJ)": 4.93}}], "vibrations_at_its_top": {"method": "r²SCAN+rVV10, harmonic, with imaginary wavenumbers written as negative", "moving_atoms": "C11H21O2Si", "zero_point_energy_less_the_reactants_eV": 0.15, "wavenumbers_per_cm": [3222, 3128, 3126, 3120, 3117, 3103, 3098, 3097, 3094, 3091, 3089, 3089, 3086, 3043, 3020, 3020, 3016, 3013, 3011, 1784, 1664, 1591, 1546, 1520, 1515, 1501, 1498, 1493, 1490, 1489, 1480, 1477, 1474, 1471, 1466, 1466, 1437, 1422, 1412, 1393, 1379, 1378, 1377, 1306, 1271, 1240, 1240, 1216, 1210, 1203, 1183, 1156, 1068, 1047, 1042, 1035, 1030, 974, 964, 958, 953, 946, 941, 935, 888, 836, 830, 796, 753, 750, 703, 652, 603, 575, 549, 494, 468, 413, 404, 389, 378, 364, 345, 342, 325, 322, 292, 286, 278, 259, 243, 226, 220, 191, 164, 126, 105, 98, 87, 68, 42, 38, 32, 24, -561]}, "positions_Å": {"saddle 2": "O65 10.80 1.73 13.40; O66 10.49 -0.72 13.82; Si71 10.30 0.76 14.64; O78 8.69 0.99 14.78; C130 15.43 2.34 15.69; C131 14.66 1.97 16.96; C132 14.63 3.18 17.92; C133 15.33 0.77 17.64; C134 13.22 1.68 16.62; O135 12.81 2.09 15.49; C136 12.37 1.03 17.55; C137 11.29 0.22 17.25; O138 10.90 -0.07 16.03; C139 10.51 -0.53 18.31; C140 9.04 -0.06 18.17; C141 11.00 -0.26 19.72; C142 10.58 -2.04 18.01; H143 15.44 1.51 14.99; H144 16.47 2.55 15.96; H145 15.00 3.21 15.20; H146 14.09 2.95 18.84; H147 14.17 4.05 17.45; H148 15.66 3.43 18.18; H149 15.29 -0.11 17.00; H150 14.87 0.53 18.60; H151 16.38 1.01 17.82; H152 12.71 1.01 18.57; H153 8.63 -0.33 17.20; H154 8.44 -0.54 18.95; H155 8.96 1.02 18.29; H156 10.37 -0.81 20.43; H157 12.03 -0.60 19.87; H158 10.94 0.80 19.98; H159 10.22 -2.26 17.00; H160 9.96 -2.58 18.73; H161 11.61 -2.40 18.09; H162 10.62 2.09 15.58; H163 11.62 2.11 15.49", "the surface after the step": "O65 10.79 1.79 13.41; O66 10.58 -0.83 13.89; Si71 10.31 0.68 14.49; O78 8.75 1.00 14.77; H162 11.09 0.82 15.72"}, "notes_on_the_results": {"doubts": ["The search met a form of the surface 0.29 eV below the one that it began from, and energies count from the lower. A state that doesn't share that form may be too high by about as much."]}}], "rates": {"about": "Rates are by transition-state theory, from each named method's energies on r²SCAN+rVV10's structures, with a value for each temperature. The spread is the range of the methods' logarithms. rev-vdW-DF2 and optB88-vdW are close kin, so their agreement shows little. Gases are ideal, with their translation, rigid rotation, symmetry number and spin. Calculated vibrations are r²SCAN+rVV10's harmonic ones, of the whole molecule and of the surface's light atoms that it engages. A small imaginary one counts as real, and any under 50 cm⁻¹ is raised to that. Every site is taken to cover 0.2 nm², to match the calculated one, to ignore its neighbours and to trap each molecule that strikes it while it's empty. Desorption follows from that by detailed balance. “At once” marks a constant over kT/h, about 10¹³ s⁻¹, where this theory fails and no spread is given. A reaction's rate is how fast an unreacted site is converted for good, if that were its only reaction. A layer's group that leaves as a molecule counts as lost only once it's in the gas. The rate includes the wait for a molecule, so it can't exceed the collisions, and methods that all reach that limit may still differ on the barrier. Tunnelling, other conformers and a weakly bound molecule's free gliding are left out, so the spread isn't the whole error. These are single steps on an ideal face, and not rates of growth.", "celsius": [150, 250, 350, 450], "gas_pressure_Pa": 10, "log10_collisions_with_a_site_per_second": [5.3, 5.2, 5.2, 5.1], "the_whole_molecule": {"vibrations": "calculated", "entropy_of_adsorption_J_per_mol_K_at_250_C_and_1_bar": -87, "desorption": {"log10_rate_constant_per_second": {"r²SCAN+rVV10": ["at once", "at once", "at once", "at once"], "rev-vdW-DF2": ["at once", "at once", "at once", "at once"], "optB88-vdW": ["at once", "at once", "at once", "at once"], "HSE06-D3(BJ)": ["at once", "at once", "at once", "at once"], "ωB97M-V": ["at once", "at once", "at once", "at once"]}}, "log10_share_of_sites_taken_if_it_did_not_react": {"r²SCAN+rVV10": [-8.6, -8.6, -8.6, -8.6], "rev-vdW-DF2": [-8.7, -8.7, -8.7, -8.6], "optB88-vdW": [-8.2, -8.3, -8.3, -8.3], "HSE06-D3(BJ)": [-8.6, -8.6, -8.6, -8.6], "ωB97M-V": [-8.1, -8.2, -8.3, -8.3], "spread": [0.6, 0.5, 0.4, 0.3]}}, "reactions": [{"equation": "C₁₁H₁₉O₂* + H₂ → Hthd + H*", "vibrations": "calculated", "over_its_transition_state_from_the_bound_molecule": {"log10_prefactor_per_second_at_250_C": 10.9, "arrhenius_activation_energy_eV_at_250_C": {"r²SCAN+rVV10": 1.94, "rev-vdW-DF2": 1.87, "optB88-vdW": 1.97, "HSE06-D3(BJ)": 1.92, "ωB97M-V": 2.15}, "log10_rate_constant_per_second": {"r²SCAN+rVV10": [-12.2, -7.8, -4.8, -2.6], "rev-vdW-DF2": [-11.4, -7.1, -4.2, -2.2], "optB88-vdW": [-12.5, -8.0, -5.0, -2.8], "HSE06-D3(BJ)": [-12.0, -7.6, -4.6, -2.5], "ωB97M-V": [-14.7, -9.8, -6.5, -4.1], "spread": [3.3, 2.7, 2.3, 1.9]}}, "log10_reverse_rate_constant_per_second": {"r²SCAN+rVV10": [-2.4, 0.3, 2.2, 3.6], "rev-vdW-DF2": [-2.4, 0.4, 2.2, 3.6], "optB88-vdW": [-2.3, 0.4, 2.3, 3.7], "HSE06-D3(BJ)": [-3.1, -0.2, 1.8, 3.2], "ωB97M-V": [-4.1, -1.0, 1.1, 2.6], "spread": [1.8, 1.4, 1.2, 1.1]}, "desorption_of_its_by_product": {"log10_prefactor_per_second_at_250_C": 17.9, "arrhenius_activation_energy_eV_at_250_C": {"r²SCAN+rVV10": 0.79, "rev-vdW-DF2": 0.69, "optB88-vdW": 1.09, "HSE06-D3(BJ)": 0.84, "ωB97M-V": 0.89}, "log10_rate_constant_per_second": {"r²SCAN+rVV10": [8.5, 10.3, 11.5, 12.4], "rev-vdW-DF2": [9.7, 11.3, 12.3, 13.1], "optB88-vdW": [4.9, 7.4, 9.1, 10.3], "HSE06-D3(BJ)": [7.9, 9.8, 11.1, 12.0], "ωB97M-V": [7.3, 9.3, 10.7, 11.7], "spread": [4.8, 3.9, 3.2, 2.8]}}, "log10_chance_that_a_colliding_molecule_reacts_before_it_leaves": {"r²SCAN+rVV10": [-26.1, -21.6, -18.6, -16.3], "rev-vdW-DF2": [-25.4, -21.0, -18.1, -15.9], "optB88-vdW": [-26.0, -21.5, -18.5, -16.3], "HSE06-D3(BJ)": [-25.9, -21.4, -18.4, -16.2], "ωB97M-V": [-28.1, -23.3, -19.9, -17.5], "spread": [2.7, 2.3, 1.8, 1.6]}, "log10_rate_per_site_per_second": {"r²SCAN+rVV10": [-20.8, -16.4, -13.4, -11.2], "rev-vdW-DF2": [-20.1, -15.8, -12.9, -10.8], "optB88-vdW": [-20.7, -16.3, -13.3, -11.2], "HSE06-D3(BJ)": [-20.6, -16.2, -13.2, -11.1], "ωB97M-V": [-22.9, -18.0, -14.8, -12.4], "spread": [2.8, 2.2, 1.9, 1.6]}}]}, "notes_on_the_results": {"doubts": ["The layer is crowded, in that its weakest molecule gains up to 0.5 eV less than a lone one in r²SCAN+rVV10. Any one molecule's loss can relieve that, so a fast loss may only thin the layer."]}, "run_times": ["r²SCAN+rVV10 relaxation, with the learned potential PET-MAD choosing the steps, 5 runs (130 to 163 atoms): 37 to 144 s each on 16 vCPUs (AMD EPYC, Intel Xeon).", "r²SCAN+rVV10 single point, with a search for lower electronic states, 10 runs (130 to 163 atoms): 62 to 253 s each on 16 vCPUs (AMD EPYC, Intel Xeon).", "r²SCAN+rVV10 relaxation of a molecule in the DFT code, with the learned potential PET-MAD choosing the steps (2 atoms): 13 s on 8 vCPUs (AMD EPYC).", "r²SCAN+rVV10 single point of a molecule in the DFT code, with a search for lower electronic states (2 atoms): 18 s on 8 vCPUs (AMD EPYC).", "search for the step's paths with the learned potential PET-MAD and D3(BJ) (163 atoms): 4,896 s on 32 vCPUs (AMD EPYC).", "r²SCAN+rVV10 search for saddles and their ends in the DFT code, with the learned potential PET-MAD choosing the steps (163 atoms): 1,827 s on 16 vCPUs (AMD EPYC).", "r²SCAN+rVV10 relaxation of a molecule in the DFT code, with the learned potential PET-MAD choosing the steps (33 atoms): 68 s on 16 vCPUs (Intel Xeon).", "r²SCAN+rVV10 single point of a molecule in the DFT code, with a search for lower electronic states (33 atoms): 91 s on 16 vCPUs (Intel Xeon).", "anneals by molecular dynamics, and relaxations with a learned potential, and not DFT (130 atoms): 32 s on one shared H100.", "rev-vdW-DF2 single point of a molecule in the DFT code, with a search for lower electronic states (2 atoms): 10 s on 8 vCPUs (AMD EPYC).", "optB88-vdW single point of a molecule in the DFT code, with a search for lower electronic states (2 atoms): 10 s on 8 vCPUs (AMD EPYC).", "HSE06-D3(BJ) single point of a molecule in the DFT code, with a search for lower electronic states (2 atoms): 9 s on 8 vCPUs (AMD EPYC).", "ωB97M-V single point of a molecule in the DFT code, with a search for lower electronic states (2 atoms): 25 s on 8 vCPUs (AMD EPYC).", "rev-vdW-DF2 single point of a molecule in the DFT code, with a search for lower electronic states (33 atoms): 79 s on 16 vCPUs (Intel Xeon).", "optB88-vdW single point of a molecule in the DFT code, with a search for lower electronic states (33 atoms): 68 s on 16 vCPUs (Intel Xeon).", "HSE06-D3(BJ) single point of a molecule in the DFT code, with a search for lower electronic states (33 atoms): 40 s on 16 vCPUs (AMD EPYC).", "ωB97M-V single point of a molecule in the DFT code, with a search for lower electronic states (33 atoms): 85 s on 16 vCPUs (AMD EPYC).", "rev-vdW-DF2 single point, with a search for lower electronic states (161 atoms): 81 s on 16 vCPUs (Intel Xeon).", "optB88-vdW single point, with a search for lower electronic states (161 atoms): 44 s on 16 vCPUs (AMD EPYC).", "HSE06-D3(BJ) single point, with a search for lower electronic states (161 atoms): 182 s on 16 vCPUs (AMD EPYC).", "ωB97M-V single point, with a search for lower electronic states (161 atoms): 835 s on 16 vCPUs (Intel Xeon).", "rev-vdW-DF2 single points on 5 structures in the DFT code, with a search for lower electronic states (163 atoms): 385 s on 16 vCPUs (Intel Xeon).", "optB88-vdW single points on 5 structures in the DFT code, with a search for lower electronic states (163 atoms): 675 s on 16 vCPUs (Intel Xeon).", "HSE06-D3(BJ) single points on 5 structures in the DFT code, with a search for lower electronic states (163 atoms): 2,171 s on 16 vCPUs (Intel Xeon).", "ωB97M-V single points on 5 structures in the DFT code, with a search for lower electronic states (163 atoms): 3,157 s on 16 vCPUs (AMD EPYC).", "r²SCAN+rVV10 force constants by finite differences in the DFT code, 15 runs (33 to 163 atoms): 111 to 2,949 s each on 16 vCPUs (AMD EPYC, Intel Xeon).", "r²SCAN+rVV10 force constants by finite differences in the DFT code (2 atoms): 25 s on 8 vCPUs (AMD EPYC)."]}